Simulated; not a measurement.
{"formula": "InI", "space_group": "Cmcm", "property": "Seebeck coefficient against doping and temperature", "of": {"carriers": "holes"}, "method": {"name": "Boltzmann equation at a constant relaxation time, on r²SCAN's bands with spin–orbit coupling and without rVV10", "program": "The DFT code and BoltzTraP2 26.3.1", "known_error": "In our only tests with gaps over 1 eV in r²SCAN, on three oxides and TiCoSb, whose gaps reach 2.2 eV, it fell short of all 14 measured coefficients, typically by a third."}, "notes": ["Each mass is that of one parabolic band with as many holes and the same conductivity or Seebeck coefficient.", "The values without an axis are for grains of all orientations side by side.", "While one sign of carrier conducts, the coefficient depends on how the relaxation time changes with energy, and not on its length. The second set of values has scattering in proportion to the density of states, which in doped crystals missed measurements by more, nearly always falling short, and sometimes had the wrong sign.", "Doping only moves the Fermi level in the static crystal's bands, which is crude at 10²¹ per cm³. Phonon drag and polarons are left out, and whether the crystal can be so doped or so heated isn't calculated.", "The remaining notes are on the crystal's structure and ground state.", "The gap of a halide in r²SCAN+rVV10 is typically 25 to 35% too narrow, by our tests."], "caution": "The crystal's structure or ground state is in some doubt; see the notes after the results.", "values": {"net_doping_per_cm3": [1e+18, 1e+19, 1e+20, 1e+21], "seebeck_coefficient_microvolt_per_K": {"300 K": [411, 223, 91, 24], "600 K": [525, 330, 160, 50], "900 K": [591, 396, 211, 76]}, "seebeck_coefficient_with_scattering_by_density_of_states_microvolt_per_K": {"300 K": [349, 161, 34, -8], "600 K": [444, 250, 87, -9], "900 K": [505, 310, 131, 1]}, "seebeck_coefficient_by_axis_microvolt_per_K": {"a": {"300 K": [413, 225, 97, 30], "600 K": [534, 339, 170, 61], "900 K": [604, 409, 225, 93]}, "b": {"300 K": [398, 209, 79, 28], "600 K": [510, 316, 153, 54], "900 K": [583, 389, 209, 77]}, "c": {"300 K": [413, 224, 92, 21], "600 K": [525, 330, 158, 45], "900 K": [589, 392, 207, 70]}}, "conductivity_over_relaxation_time_1e18_per_ohm_m_s": {"300 K": [0.11, 1.1, 9.4, 57], "600 K": [0.096, 0.95, 8.7, 54], "900 K": [0.083, 0.82, 7.6, 49]}, "conductivity_over_relaxation_time_by_axis_1e18_per_ohm_m_s": {"a": {"300 K": [0.062, 0.61, 5.6, 41], "600 K": [0.057, 0.56, 5.3, 39], "900 K": [0.051, 0.51, 4.9, 36]}, "b": {"300 K": [0.04, 0.38, 2.8, 18], "600 K": [0.031, 0.3, 2.5, 17], "900 K": [0.025, 0.25, 2.2, 15]}, "c": {"300 K": [0.23, 2.3, 20, 110], "600 K": [0.2, 2.0, 18, 110], "900 K": [0.17, 1.7, 16, 96]}}, "undoped_seebeck_coefficient_microvolt_per_K": {"600 K": -27, "900 K": -38}, "undoped_seebeck_coefficient_with_scattering_by_density_of_states_microvolt_per_K": {"600 K": -305, "900 K": -248}, "undoped_seebeck_coefficient_by_axis_microvolt_per_K": {"a": {"600 K": -382, "900 K": -265}, "b": {"600 K": -307, "900 K": -335}, "c": {"600 K": 210, "900 K": 153}}, "undoped_conductivity_over_relaxation_time_1e18_per_ohm_m_s": {"600 K": 3.7e-05, "900 K": 0.0037}, "undoped_conductivity_over_relaxation_time_by_axis_1e18_per_ohm_m_s": {"a": {"600 K": 3.1e-05, "900 K": 0.0031}, "b": {"600 K": 1.5e-05, "900 K": 0.0016}, "c": {"600 K": 6.5e-05, "900 K": 0.0062}}, "undoped_carriers_of_each_sign_per_cm3": {"600 K": 190000000000000.0, "900 K": 2.1e+16}, "fermi_level_below_the_valence_band_top_eV": {"300 K": [-0.06, 0.01, 0.13, 0.4], "600 K": [-0.18, -0.05, 0.1, 0.39], "900 K": [-0.33, -0.15, 0.05, 0.36]}, "conductivity_mass_in_electron_masses": {"300 K": [0.26, 0.26, 0.3, 0.5], "600 K": [0.29, 0.3, 0.33, 0.53], "900 K": [0.34, 0.34, 0.37, 0.58]}, "seebeck_mass_in_electron_masses": {"300 K": [0.53, 0.54, 0.7, 0.79], "600 K": [0.64, 0.65, 0.72, 0.84], "900 K": [0.72, 0.72, 0.76, 0.88]}, "highest_power_factor_over_relaxation_time_1e10_W_per_m_K2_s": {"300 K": 8.0, "600 K": 23, "900 K": 38}, "doping_at_that_power_factor_per_cm3": {"300 K": 1e+20, "600 K": 2e+20, "900 K": 3e+20}, "seebeck_coefficient_at_that_power_factor_microvolt_per_K": {"300 K": 82, "600 K": 130, "900 K": 148}, "with_a_coefficient_of_at_least_100_microvolt_per_K": {"highest_power_factor_over_relaxation_time_1e10_W_per_m_K2_s": {"300 K": 7.7}, "doping_at_that_power_factor_per_cm3": {"300 K": 8e+19}, "seebeck_coefficient_at_that_power_factor_microvolt_per_K": {"300 K": 100}}, "gap_of_these_bands_eV": 1.22}, "structure": {"cell": {"a": 4.83, "b": 12.651, "c": 4.713}, "sites": [["In", "4c", 0, 0.0995, 0.25], ["I", "4c", 0, 0.353, 0.25]], "relaxed_in": "r²SCAN+rVV10", "starting_structure": "a measured one from the Crystallography Open Database"}, "ground_state": {"method": "r²SCAN+rVV10", "program": "dft", "energy_above_hull_meV_per_atom": 0, "magnetic_order": "none"}, "notes_on_the_results": {"notes": ["The bands have a gap of 1.22 eV, against a gap of 1.27 eV without spin–orbit coupling.", "Within 0.3 eV of their top, the valence bands have maxima at a point near k = (0.57, 0, 0) (2 valleys) and at a point near k = (0, 1, 0.3) (2 valleys, 0.14 eV lower). Here k is in the reciprocal axes of the conventional cell. Valleys with a barrier of under 15 meV between them count as one. Where two bands cross, the interpolation can make the crossing look like a valley.", "The sums count the calculated bands' states within 1.2 eV of the band edges, with BoltzTraP2's limit on the Fermi function's argument (fd._FD_XMAX) set to 60. For the second set, our script finds the mean squared velocity at each energy in bins of 0.005 meV, on up to eight randomly shifted k-meshes.", "BoltzTraP2 interpolated the bands from 415 k-points that symmetry leaves distinct, and misses further points near the edges by about 1 meV. As a check, the sums were repeated with those further points in the interpolation, with other random shifts. That changes the given tables of Seebeck coefficients and conductivities by 1% or less, with a coefficient's size taken as at least 86 μV/K and at most 500.", "The undoped values hang on the gap, and the coefficient above all on the assumption that electrons and holes have the same relaxation time. At 600 and 900 K they hold only for a perfect crystal, since a real one's defects can outnumber so few carriers. At 300 K so few carriers cross the gap that they aren't given.", "The highest power factor is sought among the dopings of 10¹⁷ to 10²¹ per cm³ that give the coefficient the carriers' own sign, and leave the Fermi level within 0.5 eV of the gap. At 300 K its coefficient is under 100 μV/K in size, so the carriers' own conduction of heat would leave a poor thermoelectric.", "The remaining notes are on the crystal's structure and ground state.", "Learned potentials relaxed some other structures of this formula and put them higher, and DFT didn't calculate them, so one may still be lower."]}, "run_times": {"this_property": ["r²SCAN single point, 2 runs (4 atoms): 3 s (75 k-points) and 11 s (256 k-points) on 4 vCPUs (AMD EPYC).", "r²SCAN single point with band energies, 3 runs (4 atoms, 75 k-points): from 5 s (bands at 21 k-points) to 9 s (bands at 98 k-points) on 4 vCPUs (AMD EPYC), summing to 20 s.", "r²SCAN+SOC single point with band energies, 3 runs (4 atoms, 75 k-points): from 7 s (bands at 58 k-points) to 13 s (bands at 162 k-points) on 16 vCPUs (AMD EPYC), summing to 29 s.", "r²SCAN+SOC single point with band energies (4 atoms, 75 k-points, bands at 46 k-points): 13 s on 4 vCPUs (Intel Xeon).", "BoltzTraP2, band interpolation and Boltzmann transport, 2 runs (4 atoms, 5 bands): 20 s (415 irreducible k-points) and 20 s (447 irreducible k-points) on 4 vCPUs (Intel Xeon).", "BoltzTraP2, band interpolation and search for valleys (4 atoms, 5 bands, 415 irreducible k-points): 12 s on 4 vCPUs (Intel Xeon).", "Together these used 14 vCPU-minutes."]}}